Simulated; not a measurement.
{"formula": "CaPd3", "space_group": "I4/mmm", "property": "optical response and colour of a metal", "method": {"name": "r²SCAN", "program": "dft", "known_error": "In our tests on 21 metals, its reflectance near 633 nm missed the measured one by 4 percentage points in the median, but by 19 to 28 in copper, TiN and AuAl₂, and in an earlier test by 38 in VN."}, "notes": ["The spectrum is that of independent particles, without local fields or spin–orbit coupling. The free electrons' damping isn't calculated, but taken as 0.1 eV. The transitions between bands are smeared by 0.1 eV, and their lifetimes, which would smooth peaks and dips, are left out.", "A reflectance is a flat surface's at normal incidence, and the colour is that of its mirror reflection in daylight. They and ε are means over polarisations. The film is free-standing and has that mean ε, and the sunlight is AM1.5G. The sphere is far smaller than the wavelength, and a value for a range is a mean over photon energy.", "The lowest plasmon is taken as the first energy at which ε₁ rises through zero with an ε₂ under 2, or under 5 if that zero is sharp. The strongest peak of energy loss can lie far higher. Over 8 eV ε₁ often grazes zero, so the plasmon can be many eV wide, and another zero could have counted. Its energy hasn't been tested against measurement."], "values": {"unscreened_plasma_energy_of_free_electrons_eV": 3.76, "least_unscreened_plasma_energy_over_polarisations_eV": 2.74, "polarisation_of_plasmon_and_onset": "across c", "lowest_plasmon_eV": 8.75, "interband_onset_eV": null, "reflectance_percent": {"450 nm": 47, "550 nm": 51, "633 nm": 53, "650 nm": 53}, "permittivity_at_633_nm": {"ε1": 0.49, "ε2": 20}, "interband_ε2": {"0.5 eV": 25, "0.75 eV": 23, "1 eV": 26, "1.25 eV": 28, "1.5 eV": 21, "2 eV": 19, "3 eV": 12, "5 eV": 6.2}, "colour_CIELAB": {"L*": 77, "a*": 0, "b*": 4, "C*": 4}, "sunlight_absorbed_by_an_opaque_piece_percent": 46, "daylight_through_a_10_nm_film_percent": 27, "width_of_hyperbolic_range_eV": 0.0, "absorption_of_a_small_sphere_in_water_um2_per_um3": {"400 to 700 nm": 17, "700 to 1350 nm": 5.9}, "mean_interband_ε2_from_800_to_2500_nm": 25}, "structure": {"cell": {"a": 4.098, "c": 16.314}, "sites": [["Ca", "4e", 0, 0, 0.1232], ["Pd", "4c", 0, 0.5, 0], ["Pd", "4d", 0, 0.5, 0.25], ["Pd", "4e", 0, 0, 0.3741]], "relaxed_in": "r²SCAN", "starting_structure": "a guess, made by putting other elements into another crystal's structure, and relaxing or resizing it with learned potentials"}, "ground_state": {"method": "r²SCAN", "program": "dft", "energy_above_hull_meV_per_atom": 64, "magnetic_order": "none"}, "notes_on_the_results": {"notes": ["The free electrons' plasma energy is 3.76 eV (4.2 across c and 2.7 along c). The plasmon is given for light polarised across c, where the crystal conducts best. That polarisation's ε₁ first rises through zero at 0.97 eV, but with an ε₂ of 20 that is too damped to count as a plasmon. The lowest zero that is sharp, or has little loss, is the plasmon at 8.75 eV.", "Up to 8 eV, the mean ε₂ of the transitions between bands has a local peak of 28 at 1.2 eV. For light polarised across c, the ε₂ of the transitions between bands is already over 1 at 0.3 eV, the lowest energy that is looked at, so no onset is given. A clear window, in which it stays under 1 just above the plasmon, is looked for only where the plasmon lies under 5 eV.", "At 633 nm, by axis, ε is 1.1 + 22i across c and −0.73 + 15i along c. Depending on the polarisation, it reflects 55% across c and 50% along c, a contrast of 5 points.", "The absorption of a small sphere of it in water has no strong, clear peak between 0.5 and 5 eV, but rises to 77 μm² per μm³ by 5 eV. The sphere's plasmon needs ε₁ near −3.5 and a small ε₂.", "From 1.33 eV to 1.99 eV, ε₁ is negative for one polarisation and positive for another, and that is the widest of several such stretches. But to count as hyperbolic it has to be larger in size than ε₂ in both, and no such range is 0.05 eV wide. Within that stretch it comes nearest at 1.56 eV, where ε is 3.8 + 18i across c and −4.9 + 24i along c.", "The remaining notes are on the crystal's structure and ground state.", "The crystal lies 64 meV per atom above another structure of this formula, one built by analogy with a form of CaNi₃, in space group R-3m."]}, "run_times": {"this_property": ["r²SCAN single point with independent-particle optics (8 atoms, 512 k-points, 146 bands, k·p interpolation between the k-points): 2.8 min on 4 vCPUs (Intel Xeon)."]}}